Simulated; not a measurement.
{"formula": "Ba12FeSi3S20", "space_group": "Pm", "property": "magnetic ground state among collinear orders", "method": {"name": "r²SCAN+rVV10", "program": "dft", "known_error": "On insulators without a U in our tests, it told rightly whether a magnet has a net moment or is an antiferromagnet in 124 of 135, missed measured ordered moments by 0.4 μB on average, and gave an order to 9 of 22 that really have none. Its competing phases and elements may have used any of our builds. Put on one zero, their energies agreed within 0.13 meV per atom in nine of ten, but about one magnetic run in fifty ended in another state."}, "notes": ["The moments are spins alone, and a site's is that within a sphere whose radius is about 0.4 of its atom's shortest bond.", "A label such as S1 counts that element's sites, in the structure's order.", "Without a U, the gap in r²SCAN+rVV10 of a compound with moments on an open d shell can be several times too narrow."], "caution": "Some of these results are doubtful; see the notes after them.", "values": {"magnetic_order": "antiferromagnetic", "kind_of_order_is_decided_in_this_method": true, "net_moment_μB_per_formula_unit": 0.0, "site_moments_μB": {"Fe": [3.29, -3.29], "S1": [0.32, -0.32], "S5": [0.1, -0.1], "S15": [0.14, -0.14]}, "list_of_orders": [{"order": "the ground state's order (spins opposed in none of the Fe–Fe pairs at 8.54 Å, all at 9.53 Å and none at 11.88 Å)", "energy_meV_per_magnetic_atom": -3.9}, {"order": "spins opposed in all of the Fe–Fe pairs at 8.54 Å, all at 9.53 Å and none at 11.88 Å", "energy_meV_per_magnetic_atom": -3.4}, {"order": "parallel spins", "energy_meV_per_magnetic_atom": 0}, {"order": "spins opposed in all of the Fe–Fe pairs at 8.54 Å, none at 9.53 Å and none at 11.88 Å", "energy_meV_per_magnetic_atom": 0.2}]}, "structure": {"cell": {"a": 8.536, "b": 9.531, "c": 11.88, "beta": 91.11}, "sites": [["Ba", "1a", 0, 0, 0], ["Ba", "1a", 0.2923, 0, 0.4903], ["Ba", "1b", 0.4936, 0.5, 0.4511], ["Ba", "1b", 0.7765, 0.5, 0.9513], ["Ba", "2c", 0.3134, 0.273, 0.792], ["Ba", "2c", 0.4733, 0.2294, 0.1582], ["Ba", "2c", 0.8011, 0.2374, 0.6514], ["Ba", "2c", 0.9656, 0.2696, 0.2947], ["Fe", "1a", 0.7049, 0, 0.3831], ["Si", "1a", 0.5808, 0, 0.8753], ["Si", "1b", 0.0811, 0.5, 0.5718], ["Si", "1b", 0.1962, 0.5, 0.0706], ["S", "1a", 0.0641, 0, 0.7252], ["S", "1a", 0.2095, 0, 0.2382], ["S", "1a", 0.3691, 0, 0.9643], ["S", "1a", 0.5362, 0, 0.6989], ["S", "1a", 0.7581, 0, 0.2007], ["S", "1a", 0.9223, 0, 0.4865], ["S", "1b", 0.0383, 0.5, 0.748], ["S", "1b", 0.2398, 0.5, 0.2472], ["S", "1b", 0.406, 0.5, 0.9804], ["S", "1b", 0.5672, 0.5, 0.71], ["S", "1b", 0.7101, 0.5, 0.2058], ["S", "1b", 0.8693, 0.5, 0.4785], ["S", "2c", 0.0756, 0.3143, 0.0275], ["S", "2c", 0.2007, 0.3142, 0.5308], ["S", "2c", 0.5799, 0.1952, 0.4217], ["S", "2c", 0.7019, 0.1852, 0.918]], "relaxed_in": "r²SCAN+rVV10", "starting_structure": "a calculated one from the Materials Project"}, "ground_state": {"method": "r²SCAN+rVV10", "program": "dft", "energy_above_hull_meV_per_atom": 4}, "notes_on_the_results": {"notes": ["By their coarse meshes of k-points, the list's energies can be several meV off.", "Spins are parallel out to 8.54 Å, and opposed in all of the Fe–Fe pairs at 9.53 Å and in none at 11.88 Å. The spins form alternating (010) layers, 9.5 Å apart. With its spins parallel, the net moment is 4.00 μB per formula unit, which counts the spin outside the spheres too.", "This is the lowest state found from nine collinear starts. The list's distances and energies, per Fe, are from rougher runs with fewer k-points, on the structure relaxed from parallel spins. With the full k-points, and relaxed only where that promised a gain, this state lies 3.8 meV per Fe below parallel spins. Relaxing this order promised next to no gain, so its structure is the one to which the parallel start relaxed. The list leaves out further states, from +1.8 up.", "Other spin states of Fe were relaxed from the one that is given, of a net 4 μB per Fe, with any net moment held. They kept its symmetry, so another distortion could lower them. The state without spin polarisation lies 810 meV per Fe higher. The state of 2 μB lies 691 meV per Fe higher."]}}